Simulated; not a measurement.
{"formula": "AgCuSbO4", "space_group": "Imma", "property": "relaxed structure and formation energy", "method": {"name": "r²SCAN+U (U = 3 eV on Cu)", "program": "dft", "known_error": "On oxides, oxysalts and halides of mono- and divalent Cu in our tests, each left out of the fit of its elements' energies, it missed measured formation enthalpies by 0.02 eV per atom on average. Its competing phases and elements may have used any of our builds. Put on one zero, their energies agreed within 0.13 meV per atom in nine of ten, but about one magnetic run in fifty ended in another state."}, "notes": ["A learned potential took the relaxation's first steps, and DFT finished it. No distortion of lower symmetry was looked for, except any that an order of spins or orbitals brings, so the crystal may be unstable against one.", "The values with spin–orbit coupling rest on a further run, with no atom moved and the spins started along c. All the others leave it out.", "The hull is built from a list of measured and predicted phases of these elements, in the same method. Most of those were relaxed by a learned potential and then loosely by DFT, which in a few left the potential's cell as it was.", "The energies of the metals with a U, and of O₂, F₂ and Cl₂, each have a shift that is fitted to measured formation enthalpies.", "A label such as O1 counts that element's sites, in the structure's order.", "The formation energy is relative to fcc Ag, Cu's fitted energy, rhombohedral Sb and O₂'s fitted energy.", "Our list of phases has no other structure of this formula, so none was compared.", "In our tests on ten oxides and oxychlorides of divalent Cu, the gap in r²SCAN with a U missed measured ones by 0.4 eV on average, and was from 1.0 too narrow to 0.4 too wide.", "r²SCAN+U can choose the wrong magnetic order, or give one to a crystal that really has none.", "Where Cu is beyond divalent, the gap and the moments can be false: r²SCAN with a U gave both to LaCuO₃, whose films are paramagnetic metals (Wang et al., arXiv:2504.07369, 2025)."], "caution": "Some of these results are doubtful; see the notes after them.", "structure": {"cell": {"a": 5.695, "b": 6.17, "c": 10.211}, "sites": [["Ag", "4e", 0, 0.25, 0.6753], ["Cu", "4c", 0.25, 0.25, 0.25], ["Sb", "4a", 0, 0, 0], ["O", "8h", 0, 0.0429, 0.1948], ["O", "8i", 0.2283, 0.25, 0.9916]], "relaxed_in": "r²SCAN+U (U = 3 eV on Cu)", "before_relaxation": {"source": "a calculated one from the Alexandria database", "space_group": "Imma", "cell": {"a": 5.82, "b": 6.243, "c": 10.316}, "sites": [["Ag", "4e", 0, 0.25, 0.6756], ["Cu", "4c", 0.25, 0.25, 0.25], ["Sb", "4a", 0, 0, 0], ["O", "8h", 0, 0.0442, 0.1966], ["O", "8i", 0.2275, 0.25, 0.9898]]}}, "values": {"formation_energy_eV_per_atom": -1.069, "energy_above_hull_meV_per_atom": 48, "band_gap_eV": 0.69, "gap_is_direct": false, "least_direct_gap_eV": 0.76, "density_g_per_cm3": 6.61, "volume_Å3_per_atom": 12.82, "magnetic_order": "ferromagnetic", "kind_of_order_is_decided_in_this_method": false, "net_moment_μB_per_formula_unit": 1.0, "formation_energy_with_spin_orbit_eV_per_atom": -1.063, "band_gap_with_spin_orbit_eV": 0.64, "dimensions_of_bonding": 3, "is_polar": false, "nearest_neighbours_Å": {"Cu–O": 1.99, "Sb–O": 2.01, "Ag–O": 2.24}, "neighbours": {"Ag": "4 O (2 at 2.24 and 2 at 2.30 Å) [AgO₄, with angles of 84, 107 and 116°]", "Cu": "6 O (4 at 1.99 and 2 at 2.64 Å)", "Sb": "6 O (2 at 2.01 and 4 at 2.02 Å) [SbO₆ octahedron, angles 80 to 100°]", "O1": "2 Cu at 1.99 Å, 1 Sb at 2.01 Å and 1 Ag at 2.24 Å", "O2": "2 Sb at 2.02 Å (100° apart), 1 Ag at 2.30 Å and 1 Cu at 2.64 Å"}, "shortest_distances_of_other_pairs_Å": {"Cu–Cu": 2.85, "Sb–Sb": 3.09, "Ag–Ag": 3.23, "Cu–Sb": 3.31, "Ag–Cu": 3.48, "Ag–Sb": 3.66}, "lowest_mixture_of_other_formulas": [{"formula": "AgSbO3", "space_group": "Fd-3m", "share_of_atoms": 0.714, "formation_energy_eV_per_atom": -1.239, "structure_is_from": "the Materials Project"}, {"formula": "CuO", "space_group": "C2/c", "share_of_atoms": 0.286, "formation_energy_eV_per_atom": -0.813, "structure_is_from": "the Materials Project"}], "energy_above_that_mixture_meV_per_atom": 48}, "notes_on_the_results": {"notes": ["Another state ties with parallel spins, which are shown by convention.", "Through its 4 O, Ag shares corners with 6 Cu and 6 Sb. Through its 6 O, Cu shares edges with 2 Cu and 4 Sb, and corners with 6 Ag. Through its 6 O, Sb shares edges with 4 Cu and 2 Sb, and corners with 6 Ag.", "The magnetic order is undecided, since the lowest states are too close to rank with confidence.", "Occupations of the d shells' natural orbitals, out of 1 for each spin, with U = 3 eV on Cu: Cu, majority 1.00 × 3, 0.99 × 2 and minority 1.00 × 3, 0.98, 0.37.", "The electrons with a U may settle in several states, and this is the lowest that a search found in this cell.", "The band gap runs from the top of the valence bands at a point near k = (0, 0, 0.3) in the minority spin to the bottom of the conduction bands at Γ in the other. At their nearest, the two edges' k-points lie 0.18 Å⁻¹ apart. The least direct gap within one spin lies at Γ. Here k is in the reciprocal axes of the conventional cell."]}, "run_times": {"relaxation_and_ground_state": ["The learned potential PET-MAD, first guess at the structure, which DFT may not use (14 atoms): 11 s on 4 vCPUs (AMD EPYC).", "r²SCAN+U single point, 7 runs (14 atoms): from 12 s (5×5×5 k-mesh, light settings) to 21 s (128 k-points, spin-polarised, light settings) on 4 vCPUs (AMD EPYC), summing to 1.8 min.", "r²SCAN+U single point, 10 runs (spin-polarised): from 9 s (14 atoms, 5×5×5 k-mesh, light settings) to 34 s (28 atoms, 128 k-points) on 16 vCPUs (AMD EPYC), summing to 2.9 min.", "r²SCAN+U search for the lowest filling of the orbitals, 2 runs (14 atoms, 16 k-points, spin-polarised, light settings): 12 to 46 s each on 4 vCPUs (AMD EPYC).", "r²SCAN+U relaxation (14 atoms, 5×5×5 k-mesh, spin-polarised, 6 steps): 17 s on 16 vCPUs (AMD EPYC).", "r²SCAN+U single point with band energies, 2 runs (14 atoms, 256 k-points, spin-polarised): 13 s (bands at 11 k-points) and 24 s (bands at 142 k-points) on 16 vCPUs (AMD EPYC).", "r²SCAN+U single point with band energies (14 atoms, 72 k-points, bands at 16 k-points, spin-polarised): 23 s on 4 vCPUs (AMD EPYC).", "r²SCAN+U+SOC single point with band energies (14 atoms, 72 k-points, bands at 16 k-points): 18 s on 16 vCPUs (AMD EPYC).", "Together these used 78 vCPU-minutes."]}}